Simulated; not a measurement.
{"material": "I4/mmm TiAl₃(001) on P-3m1 SiTe₂(01-11)", "family": "joints between two conductors", "design": {"substrate": "SiTe2", "film": "TiAl3", "fit": 1}, "method": "One abrupt interface between two stoichiometric slabs in vacuum, at 0 K, with the film strained to the substrate. Indices are on the axes of each space group's standard setting. Each crystal was relaxed beforehand in r²SCAN+rVV10 in VASP. The learned potential PET-MAD ranked its faces and endings, and with D3 chose the arrangement, and but for magnetic metals and some other magnets set the film's thinning and inner displacements and each slab's far face, which DFT holds as they are. r²SCAN+rVV10 in our DFT code (PAW, 480 eV, dipole correction) relaxed up to 6 Å on each side of the interface, and the same atoms of each slab alone, for up to three pairs of endings. The values are those of the pair with the highest work of separation less the cost of its two cuts, which is the potential's less what the bare slabs gain in DFT.", "check_against_measurements": {"summary": "The works were compared with published values for 30 pairs. The 6 pairs of solid elements, whose values rest on estimated surface energies, were 0.27 J/m² off (root mean square), but the 24 of a metal on a carbide, nitride or boride, mostly measured as liquid drops and then raised by 28% (the median by which the solid metals' calculated surface energies exceed their liquids' measured surface tensions), were 1.3 J/m² too high on average, and their differences hardly beat predicting none (1.15 against 1.26 J/m²). The work functions of 41 faces, nearly all of elements, were 0.31 eV off, and 0.11 eV too low on average. Works between other compounds, and the distance, are unchecked. About a fifth of the library was added after this comparison: most of its magnets, ordered alloys and semimetals, every crystal of over 24 atoms, and those with Pr, Nd or a noble gas.", "properties": {"work of separation": {"bar": "missed, with an error in a change of 1.18 J/m², against a bar of 0.45 and 1.44 for predicting no change", "least_change_taken_as_resolved": "1.45 J/m²"}, "contact potential": {"bar": "missed, with an error in a change of 0.41 eV, against a bar of 0.30 and 0.82 for predicting no change", "least_change_taken_as_resolved": "0.45 eV"}}}, "warnings": ["Nothing tests how far the two crystals would react in time, or whether this interface could be grown. Other faces, endings or oxygen contents can give very different values."], "caution": "Some of these results are doubtful; see the notes after them.", "substrate": {"formula": "SiTe2", "space_group": "P-3m1", "lattice_lengths_A": [3.786, 3.786, 6.783], "face": "(01-11)", "cells_in_the_ending": 1, "outer_planes_before_relaxing": "SiTe, Te at 0.6 Å, SiTe at 3.1 Å", "on_the_relaxed_bare_face": "each element's outermost atom lies at a depth of 0.0 Å for Te and 1.1 Å for Si", "bare_work_function_eV": 4.73}, "film": {"formula": "TiAl3", "space_group": "I4/mmm", "lattice_lengths_A": [3.816, 3.816, 8.548], "face": "(001)", "cells_in_the_ending": 1, "outer_planes_before_relaxing": "TiAl, Al₂ at 2.1 Å", "on_the_relaxed_bare_face": "each element's outermost atom lies at a depth of 0.0 Å for Al and 0.1 Å for Ti", "note": "The lattice lengths are the unstrained crystal's, and the bare levels the strained film's.", "bare_work_function_eV": 4.4}, "fit": "8 cells of TiAl₃(001) on 4 of SiTe₂(01-11), with [100] along [2-1-10], in 114.1 Å² and 144 atoms; the film is strained by −0.8% and −1.3% in the plane and +0.4% along its normal", "values": {"work_of_separation_J_per_m2": 2.58, "shortest_distance_across_A": 2.62, "contact_potential_eV": -0.33}, "standard_errors": {}, "definitions": {"work_of_separation_J_per_m2": "The energy to part the interface into two relaxed slabs, with the film still strained.", "shortest_distance_across_A": "The shortest distance between an atom of the substrate and one of the film.", "contact_potential_eV": "The film's work function less the substrate's, on the bare faces that join."}, "search": ["the learned potential PET-MAD, with D3's dispersion, relaxed 32 placings of 2 pairs of endings, and has a work of separation of 2.49 J/m² for this one", "SiTe₂ ends, before relaxing and in one cell of its face, in SiTe, Te at 0.6 Å, SiTe at 3.1 Å", "TiAl₃ ends, before relaxing and in one cell of its face, in TiAl, Al₂ at 2.1 Å"], "other_endings": ["in the same DFT with TiAl₃ ending in Al₂, TiAl at 2.1 Å, which ranks 1.20 J/m² behind: contact potential −0.52 eV and work of separation 1.48 J/m², with a bare work function of 4.21 eV for TiAl₃ and Al–Si nearest across (its joined cell's furthest atom, of Te, moved 0.83 Å; less sure, for the start of a reaction or of mixing)"], "bonding": "shortest distance across 2.62 Å (Ti–Si, the film's atom first); contacts within 1.17 times their covalent radii and 0.7 Å of both atoms' shortest: Ti–Si 7.0 per nm² at 2.62–2.66 Å, Al–Te 7.0 per nm² at 2.81–2.88 Å, Ti–Te 14.0 per nm² at 2.84–2.87 Å", "structure": {"cell_A": [[-7.572, 0.0, 0.0], [0.0, -15.067, 0.0], [0.0, 0.0, 35.84]], "symbols": "Te Si Te Te Si Te Te Si Te Te Si Te Te Si Te Te Si Te Te Si Te Te Si Te Te Si Te Te Si Te Te Si Te Te Si Te Te Si Te Te Si Te Te Si Te Te Si Te Al Al Ti Al Al Al Ti Al Al Al Ti Al Al Al Ti Al Al Al Ti Al Al Al Ti Al Al Al Ti Al Al Al Ti Al Al Al Ti Al Al Al Ti Al Al Al Ti Al Al Al Ti Al Al Al Ti Al Al Al Ti Al Al Al Ti Al Al Al Ti Al Al Al Ti Al Al Al Ti Al Al Al Ti Al Al Al Ti Al Al Al Ti Al Al Al Ti Al Al Al Ti Al Al Al Ti Al", "substrate_atoms": 48, "positions_from_the_learned_potential_A": [[-2.55, -1.39, 6.6], [-4.44, -2.66, 7.69], [-1.34, -5.07, 7.54], [-3.85, -2.6, 10.15], [-1.77, -4.71, 10.28], [-3.72, -6.58, 10.52], [-1.87, -4.3, 13.11], [-3.73, -6.19, 13.08], [-1.86, -0.56, 14.0], [-3.73, -5.78, 16.38], [-5.62, -7.82, 16.53], [-7.51, -2.41, 16.45], [-0.66, -8.92, 6.6], [-2.55, -10.19, 7.69], [-7.02, -12.61, 7.54], [-1.96, -10.14, 10.15], [-7.45, -12.24, 10.28], [-1.82, -14.11, 10.52], [-7.52, -11.72, 13.13], [-1.83, -13.43, 12.94], [-1.83, -8.06, 13.8], [-7.51, -13.36, 16.46], [-1.83, -0.32, 16.64], [-7.51, -9.89, 16.44], [-6.34, -1.39, 6.6], [-0.66, -2.66, 7.69], [-5.12, -5.07, 7.54], [-0.06, -2.6, 10.15], [-5.56, -4.71, 10.28], [-7.5, -6.58, 10.52], [-5.65, -4.3, 13.11], [-7.51, -6.19, 13.08], [-5.64, -0.56, 14.0], [-7.52, -5.78, 16.38], [-1.84, -7.82, 16.53], [-3.73, -2.41, 16.45], [-4.45, -8.92, 6.6], [-6.34, -10.19, 7.69], [-3.23, -12.61, 7.54], [-5.74, -10.14, 10.15], [-3.66, -12.24, 10.28], [-5.61, -14.11, 10.52], [-3.73, -11.72, 13.13], [-5.61, -13.43, 12.94], [-5.62, -8.06, 13.8], [-3.73, -13.36, 16.46], [-5.61, -0.32, 16.64], [-3.73, -9.89, 16.43], [-7.52, -5.97, 29.24], [-1.83, -7.85, 29.24], [-1.83, -5.97, 27.18], [-7.51, -7.85, 27.13], [-1.83, -7.85, 25.03], [-7.51, -5.97, 25.03], [-7.51, -7.85, 22.9], [-1.83, -5.97, 22.93], [-7.51, -5.96, 20.78], [-1.83, -7.85, 20.82], [-5.62, -9.66, 18.57], [-7.51, -7.85, 18.9], [-7.52, -2.2, 29.24], [-1.83, -4.09, 29.24], [-1.83, -2.2, 27.18], [-7.51, -4.09, 27.13], [-1.83, -4.09, 25.03], [-7.51, -2.2, 25.03], [-7.51, -4.09, 22.88], [-1.83, -2.22, 22.93], [-7.51, -2.23, 20.79], [-1.84, -4.09, 20.74], [-5.62, -6.05, 18.55], [-7.51, -4.09, 18.73], [-7.52, -13.5, 29.24], [-1.83, -0.32, 29.24], [-1.83, -13.5, 27.18], [-7.51, -0.32, 27.13], [-1.83, -0.32, 25.03], [-7.51, -13.5, 25.03], [-7.51, -0.32, 22.9], [-1.83, -13.49, 22.93], [-7.51, -13.48, 20.8], [-1.83, -0.32, 20.84], [-5.62, -2.14, 18.58], [-7.51, -0.32, 18.94], [-7.52, -9.73, 29.24], [-1.83, -11.62, 29.24], [-1.83, -9.74, 27.18], [-7.51, -11.62, 27.13], [-1.83, -11.62, 25.03], [-7.51, -9.74, 25.03], [-7.51, -11.62, 22.88], [-1.83, -9.74, 22.93], [-7.51, -9.75, 20.78], [-1.83, -11.62, 20.74], [-5.62, -13.58, 18.6], [-7.51, -11.62, 18.73], [-3.73, -5.97, 29.24], [-5.62, -7.85, 29.24], [-5.62, -5.97, 27.18], [-3.73, -7.85, 27.13], [-5.62, -7.85, 25.03], [-3.73, -5.97, 25.03], [-3.73, -7.85, 22.9], [-5.62, -5.97, 22.93], [-3.73, -5.96, 20.78], [-5.62, -7.85, 20.82], [-1.83, -9.66, 18.57], [-3.73, -7.85, 18.9], [-3.73, -2.2, 29.24], [-5.62, -4.09, 29.24], [-5.62, -2.2, 27.18], [-3.73, -4.09, 27.13], [-5.62, -4.09, 25.03], [-3.73, -2.2, 25.03], [-3.73, -4.09, 22.88], [-5.62, -2.22, 22.93], [-3.73, -2.23, 20.79], [-5.62, -4.09, 20.74], [-1.83, -6.05, 18.55], [-3.73, -4.09, 18.73], [-3.73, -13.5, 29.24], [-5.62, -0.32, 29.24], [-5.62, -13.5, 27.18], [-3.73, -0.32, 27.13], [-5.62, -0.32, 25.03], [-3.73, -13.5, 25.03], [-3.73, -0.32, 22.9], [-5.62, -13.49, 22.93], [-3.73, -13.48, 20.8], [-5.62, -0.32, 20.84], [-1.83, -2.14, 18.58], [-3.73, -0.32, 18.94], [-3.73, -9.73, 29.24], [-5.62, -11.62, 29.24], [-5.62, -9.74, 27.18], [-3.73, -11.62, 27.13], [-5.62, -11.62, 25.03], [-3.73, -9.74, 25.03], [-3.73, -11.62, 22.88], [-5.62, -9.74, 22.93], [-3.73, -9.75, 20.78], [-5.62, -11.62, 20.74], [-1.83, -13.58, 18.6], [-3.73, -11.62, 18.73]], "relaxed_positions_A": [[-2.55, -1.39, 6.6], [-4.44, -2.66, 7.69], [-1.34, -5.07, 7.54], [-3.85, -2.6, 10.15], [-1.77, -4.71, 10.28], [-3.72, -6.58, 10.52], [-1.82, -4.33, 13.1], [-3.7, -6.23, 13.14], [-1.86, -0.59, 14.07], [-3.72, -5.78, 16.41], [-5.63, -7.86, 16.58], [-7.51, -2.47, 16.47], [-0.66, -8.92, 6.6], [-2.55, -10.19, 7.69], [-7.02, -12.61, 7.54], [-1.96, -10.14, 10.15], [-7.45, -12.24, 10.28], [-1.82, -14.11, 10.52], [-7.42, -11.75, 13.18], [-1.75, -13.46, 12.97], [-1.81, -8.12, 13.91], [-7.52, -13.34, 16.5], [-1.83, -0.34, 16.68], [-7.51, -9.99, 16.47], [-6.34, -1.39, 6.6], [-0.66, -2.66, 7.69], [-5.12, -5.07, 7.54], [-0.06, -2.6, 10.15], [-5.56, -4.71, 10.28], [-7.5, -6.58, 10.52], [-5.6, -4.33, 13.1], [-7.48, -6.23, 13.14], [-5.65, -0.59, 14.07], [-7.51, -5.78, 16.41], [-1.84, -7.86, 16.58], [-3.73, -2.47, 16.47], [-4.45, -8.92, 6.6], [-6.34, -10.19, 7.69], [-3.23, -12.61, 7.54], [-5.74, -10.14, 10.15], [-3.66, -12.24, 10.28], [-5.61, -14.11, 10.52], [-3.64, -11.75, 13.18], [-5.53, -13.46, 12.97], [-5.6, -8.12, 13.91], [-3.73, -13.34, 16.5], [-5.61, -0.34, 16.68], [-3.73, -9.99, 16.47], [-7.51, -5.99, 29.27], [-1.83, -7.87, 29.27], [-1.83, -5.99, 27.21], [-7.51, -7.87, 27.16], [-1.83, -7.87, 25.06], [-7.51, -5.99, 25.06], [-7.51, -7.87, 22.91], [-1.83, -5.98, 22.95], [-7.51, -5.96, 20.82], [-1.83, -7.87, 20.85], [-5.62, -9.65, 18.56], [-7.51, -7.86, 18.94], [-7.51, -2.22, 29.27], [-1.83, -4.1, 29.27], [-1.83, -2.22, 27.21], [-7.51, -4.1, 27.16], [-1.83, -4.1, 25.06], [-7.51, -2.22, 25.06], [-7.51, -4.11, 22.91], [-1.83, -2.23, 22.95], [-7.51, -2.26, 20.82], [-1.83, -4.11, 20.77], [-5.62, -6.08, 18.55], [-7.51, -4.11, 18.75], [-7.51, -13.52, 29.27], [-1.83, -0.34, 29.27], [-1.83, -13.52, 27.21], [-7.51, -0.34, 27.16], [-1.83, -0.34, 25.06], [-7.51, -13.52, 25.06], [-7.51, -0.34, 22.92], [-1.83, -13.51, 22.96], [-7.51, -13.5, 20.83], [-1.83, -0.34, 20.87], [-5.62, -2.14, 18.58], [-7.51, -0.34, 18.96], [-7.51, -9.75, 29.27], [-1.83, -11.64, 29.27], [-1.83, -9.76, 27.21], [-7.51, -11.64, 27.16], [-1.83, -11.64, 25.06], [-7.51, -9.75, 25.06], [-7.51, -11.63, 22.91], [-1.83, -9.76, 22.95], [-7.51, -9.77, 20.81], [-1.83, -11.64, 20.77], [-5.62, -13.61, 18.61], [-7.51, -11.64, 18.76], [-3.73, -5.99, 29.27], [-5.62, -7.87, 29.27], [-5.62, -5.99, 27.21], [-3.73, -7.87, 27.16], [-5.62, -7.87, 25.06], [-3.73, -5.99, 25.06], [-3.73, -7.87, 22.91], [-5.62, -5.98, 22.95], [-3.73, -5.96, 20.82], [-5.62, -7.87, 20.85], [-1.83, -9.65, 18.56], [-3.72, -7.86, 18.94], [-3.73, -2.22, 29.27], [-5.62, -4.1, 29.27], [-5.62, -2.22, 27.21], [-3.73, -4.1, 27.16], [-5.62, -4.1, 25.06], [-3.73, -2.22, 25.06], [-3.73, -4.11, 22.91], [-5.62, -2.23, 22.95], [-3.73, -2.26, 20.82], [-5.62, -4.11, 20.77], [-1.83, -6.08, 18.55], [-3.72, -4.11, 18.75], [-3.73, -13.52, 29.27], [-5.62, -0.34, 29.27], [-5.62, -13.52, 27.21], [-3.73, -0.34, 27.16], [-5.62, -0.34, 25.06], [-3.73, -13.52, 25.06], [-3.73, -0.34, 22.92], [-5.62, -13.51, 22.96], [-3.73, -13.5, 20.83], [-5.62, -0.34, 20.87], [-1.83, -2.14, 18.58], [-3.73, -0.34, 18.96], [-3.73, -9.75, 29.27], [-5.62, -11.64, 29.27], [-5.62, -9.76, 27.21], [-3.73, -11.64, 27.16], [-5.62, -11.64, 25.06], [-3.73, -9.75, 25.06], [-3.73, -11.63, 22.91], [-5.62, -9.76, 22.95], [-3.73, -9.77, 20.81], [-5.62, -11.64, 20.77], [-1.84, -13.61, 18.61], [-3.73, -11.64, 18.76]], "largest_force_eV_per_A": 0.022}, "notes_on_the_results": {"warnings": ["The joined cell has rearranged, moving an atom of Si in SiTe₂ by 2.1 Å, and another search could end elsewhere.", "In the joined cell, through much of the slab of SiTe₂, some distances between neighbours have changed by about 0.3 Å beyond any strain, so it may no longer have the structure that is named."]}, "run_times": ["structure search with the learned potential PET-MAD and D3 (144 atoms): 310 s on 16 vCPUs (AMD EPYC).", "r²SCAN+rVV10 relaxation of a slab in our DFT code, 5 runs (48 to 144 atoms): 64 to 529 s each on 16 vCPUs (AMD EPYC, Intel Xeon).", "r²SCAN+rVV10 single point of a slab in our DFT code, 5 runs (48 to 144 atoms): 28 to 737 s each on 16 vCPUs (AMD EPYC, Intel Xeon)."]}